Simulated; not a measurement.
{"property": "XPS core-level shifts at a defect", "host": "zinc-blende GaSb", "formula": "GaSb", "space_group": "F-43m", "defect": "a vacancy of Sb next to an interstitial H", "symbol": "v_Sb–H_i(+2)", "charge": 2, "series": ["Core-level shifts of the host's atoms around an interstitial guest next to a vacancy of Sb in zinc-blende GaSb"], "method": "Every value is calculated by DFT, and not measured, in the plane-wave PAW program VASP 6.6.1. The cell has 216 sites, on a lattice from r²SCAN in our DFT code, with one mean-value k-point, a cutoff of 410 eV, a finer grid for the density than usual and the PAW files Ga_GW, H and Sb_d_GW. The Ga that gets a hole has Ga_d_GW instead, whose d shell is in the valence, both with the hole and without, but not in the relaxation or the table of atoms. The start is the lowest state of this charge in an earlier search of many sites, shapes and spins, in r²SCAN and HSE06. Its relaxation is in the meta-GGA r²SCAN, as a closed shell. That state's bonds, charges and core levels are used to choose at most three atoms, within 5.5 Å of the defect. On that structure, r²SCAN, the screened hybrid HSE06 and the GGA PBEsol give each one's binding energy as the difference of two total energies (ΔSCF), without and with a whole core hole. Its electron leaves the cell, the valence electrons relax, and the atoms and the other core electrons are held. The hole has no spin, and there is no spin–orbit coupling. Such an energy holds a constant of the PAW file, so only its shift is given, from a reference in the same supercell. Our own code aligns each cell with the perfect one by its far atoms' core levels, and takes out the potential of a charged defect's images, as Kumagai and Oba's point charges (Phys. Rev. B 89, 195205) in the crystal's calculated static permittivity. Bader charges are from critic2, with the smooth valence density summed in the whole density's basins, so they can differ from all-electron ones. The warm-ups start from neutral atoms' density, which in a charged cell draws a harmless warning from VASP's mixer (BRMIX).", "definitions": "A positive shift is to a higher binding energy. It's that between two peaks of one sample, with one Fermi level, in the limit of few defects. A defect that moves the Fermi level also moves all the peaks together, which isn't counted. A charged defect's own potential is counted, with no screening by free carriers or by a nearby defect of the other sign. The initial-state part is from the Kohn–Sham core level in the ground state, and the screening part is the rest, which is negative where the electrons screen the hole better than at the reference. The final state is the one that an SCF with a closed shell reached, and there are no satellites, widths or intensities. Few atoms lie beside a dilute defect, so a shift doesn't show that its peak could be seen. A small v is a vacancy.", "lab_check": "This method missed its lab check, whose mark was a mean miss of 25%. On 36 shifts of a host's atom with one or two known bonds changed, r²SCAN's mean miss was 0.63 eV, or 56% of the measured shifts' mean size (59% in HSE06 and 52% in PBEsol). Of the 34 that were measured at 0.3 eV or more, it gave 33 the right sign and 1 almost no shift, but it gave the smaller shift of Si–H in silicon the wrong sign. All are lines of O, C, Si, Ge or As, so no metal's line was checked, and none was measured at a lone defect in a bulk crystal. They are of the same bond at a surface, at an interface or in a film, where its strain, screening and charge differ. Our shift was too large in 13 of the 14 where our defect was charged (mostly O–H), and too small in 15 of the 22 where it was neutral. On 6 shifts between two forms of a guest, mostly in heavily doped or implanted samples, r²SCAN's mean miss was 2.55 eV (89%), with every sign right. Most of that miss is from two shifts in SiO₂ between forms of opposite charge, which it made about 2.5 times too large.", "known_error": "In our tests in r²SCAN, a cell about twice as large moved 35 shifts at 16 charged defects by a mean 0.02 eV (1.5% of their mean size) and at most 0.08, and 12 shifts at 6 neutral ones by a mean 0.04 eV (6%) and at most 0.15, at a deep defect in silicon. A cutoff of 600 eV with harder PAW files for the light elements moved 20 shifts by a mean 0.01 eV (0.7%). Like atoms' core levels in the perfect cells differ by up to 0.04 eV, and mostly by under 0.01, so a shift of under 0.1 eV means little. Searching 61 defects again, with three times the random moves, found a lower state at 7 of their 183 stable charges (4%).", "notes": ["H has no core level.", "With one k-point, atoms that should be alike beside a deep defect in silicon can differ in their places and shifts, and the most shifted of them is the one given. This host's narrow gap probably gives it the same error."], "lines": [{"line": "Ga 2p", "atom": "Ga2", "which": "the Ga whose bonds the defect changes most, or one of several such, which is on or near a site of its own, 1.6 Å from the nearest part of the defect", "neighbours_in_r²SCAN": "1 H at 1.59 Å and 3 Sb at 2.66 Å", "against": "the line of Ga in the perfect crystal", "shift_eV": {"r²SCAN": 0.22, "HSE06": 0.22, "PBEsol": 0.19}, "agreement_between_methods": "The three methods agree on the sign. They span 0.03 eV, or 14% of their mean size.", "parts_in_r²SCAN_eV": {"initial_state": 0.12, "screening": 0.1}, "alignment_and_images_included_in_r²SCAN_eV": 0.22, "reference_sites_in_r²SCAN": [{"neighbours": "4 Sb at 2.65 Å", "Bader_charge_e": 0.31}]}, {"line": "Sb 3d", "atom": "Sb9", "which": "of the Sb at and around the defect, the one with the largest initial-state shift, which is on or near a site of its own, 4.4 Å from the nearest part of the defect", "neighbours_in_r²SCAN": "4 Ga at 2.61 to 2.69 Å", "against": "the line of Sb in the perfect crystal", "shift_eV": {"r²SCAN": 0.47, "HSE06": 0.5, "PBEsol": 0.44}, "agreement_between_methods": "The three methods agree on the sign. They span 0.06 eV, or 13% of their mean size.", "parts_in_r²SCAN_eV": {"initial_state": 0.49, "screening": -0.02}, "alignment_and_images_included_in_r²SCAN_eV": 0.21, "reference_sites_in_r²SCAN": [{"neighbours": "4 Ga at 2.65 to 2.66 Å", "Bader_charge_e": -0.31}]}, {"line": "Ga 2p", "atom": "Ga5", "which": "of the Ga at and around the defect, the one with the largest initial-state shift, which is on or near a site of its own, 3.2 Å from the nearest part of the defect", "neighbours_in_r²SCAN": "3 Sb at 2.60 to 2.61 Å", "against": "the line of Ga in the perfect crystal", "no_value": {"r²SCAN": "In the ground state, the electrons didn't pass our tests of convergence."}}], "structure_in_r²SCAN": {"shape": "One H lies between the sites, with 1 Ga at 1.59 Å. A 4-fold site of Sb is empty, 0.95 Å from the H.", "largest_force_eV_per_Å": 0.04, "triplet_above_the_closed_shell_at_this_structure_and_k_point_eV": 0.8, "primitive_cell_Å": ["3.0663 -3.0663 0.0000", "-3.0662 0.0000 -3.0659", "3.0663 3.0663 0.0000"], "supercell_matrix": [[3, 6, 3], [3, 0, 3], [3, 0, -3]], "nearest_image_Å": 18.4}, "run_times": ["r²SCAN relaxation in VASP, with core levels and a triplet's single point (216 atoms): 7,394 s on 16 vCPUs (AMD EPYC).", "r²SCAN relaxation of the perfect cell in VASP, with core levels (216 atoms): 5,455 s on 16 vCPUs (Intel Xeon).", "r²SCAN single point in VASP, and its Bader charges in critic2 (216 atoms): 4,642 s on 16 vCPUs (AMD EPYC).", "r²SCAN single point in VASP, for Bader charges, with no result as it passed its time limit: 7,204 s on 16 vCPUs (Intel Xeon).", "r²SCAN single points without a core hole and with each, in VASP, from a semilocal warm-up, 5 runs (216 atoms): 3,869 to 19,627 s each on 16 vCPUs (AMD EPYC, Intel Xeon).", "HSE06 single point without a core hole, in VASP, from a semilocal warm-up, 4 runs (216 atoms): 12,891 to 17,369 s each on 16 vCPUs (AMD EPYC, Intel Xeon).", "HSE06 single point with a core hole, in VASP, from a semilocal warm-up, 4 runs (216 atoms): 15,067 to 22,189 s each on 16 vCPUs (AMD EPYC, Intel Xeon).", "PBEsol single points without a core hole and with each, in VASP, from a semilocal warm-up, 4 runs (216 atoms): 2,411 to 4,369 s each on 16 vCPUs (AMD EPYC, Intel Xeon).", "PBEsol single point without a core hole, in VASP, from a semilocal warm-up (216 atoms): 2,911 s on 16 vCPUs (AMD EPYC)."]}